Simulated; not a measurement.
{"formula": "MnB", "space_group": "Pnma", "property": "an error bar on a formation energy", "method": {"name": "BEEF-vdW's ensemble, starting from the crystal as relaxed in r²SCAN", "program": "VASP 6.6.1", "settings": {"compare": "elements"}, "run_in": "BEEF-vdW", "as_run": ["Energies in BEEF-vdW, by VASP. Each spread is one standard deviation over its ensemble of functionals, with the structures and densities held.", "The crystal was relaxed again in BEEF-vdW, from its ground state's magnetic order, and its volume grew by 1.1%."], "by_quantity": ["formation energy: BEEF-vdW, with its ensemble's spread"], "in_general": "The crystal, its elements and competing phases are relaxed in BEEF-vdW, which has an ensemble of variants (Wellendorff et al., 2012). All variants are GGAs with the same dispersion, so their spread misses shared errors. Of our 124 nonmagnetic compounds, 65% had a measured enthalpy within one spread. BEEF-vdW's formation enthalpies averaged 0.18 eV per atom too shallow for insulators, 0.12 for carbides, nitrides and borides, and about right for intermetallics. VASP gives the energies, their parts, forces and stresses, and ASE makes the ensemble's members from the parts. Our own scripts step the structures to their minima, take differences between phases, and work out the members' spread and shares."}, "notes": ["Energies in BEEF-vdW, by VASP. Each spread is one standard deviation over its ensemble of functionals, with the structures and densities held.", "It wasn't set against any competing phase.", "All the ensemble's functionals are GGAs, so its spread leaves out what a U or exact exchange would do to d or f electrons with moments. Our 124 test compounds had no moments."], "values": {"formation_energy_in_BEEF-vdW_in_eV_per_atom": -0.51, "spread_of_the_formation_energy_over_BEEF-vdW's_ensemble_in_eV_per_atom": 0.113}, "structure": {"cell": {"a": 5.482, "b": 2.957, "c": 4.107}, "sites": [["Mn", "4c", 0.1748, 0.25, 0.1225], ["B", "4c", 0.0339, 0.25, 0.6161]], "relaxed_in": "r²SCAN", "starting_structure": "a measured one from the Crystallography Open Database"}, "notes_on_the_results": {"notes": ["The crystal was relaxed again in BEEF-vdW, from its ground state's magnetic order, and its volume grew by 1.1%.", "Formation energy: −0.510 eV per atom, with a spread of 0.113, from α-Mn (space group I-43m, taken as ferrimagnetic, unlike the real metal) and α-rhombohedral B (space group R-3m)."], "on_the_method": {"uncertainty_of_the_calculation": {"formation energy": "0.11 eV per atom"}}}, "run_times": {"this_calculation": ["VASP, BEEF-vdW single point, 2 runs (8 atoms, spin-polarised): 36 s (72 k-points, light settings) and 2.9 min (660 k-points) on 16 vCPUs (AMD EPYC).", "The learned potential PET-OMat, finite-difference Hessian to precondition DFT's relaxation, 2 runs (8 atoms): 8 to 10 s each on 4 vCPUs (Intel Xeon).", "VASP, BEEF-vdW relaxation, 2 runs (8 atoms, spin-polarised, 3 steps): 4.4 min (280 k-points) and 6.2 min (660 k-points) on 16 vCPUs (AMD EPYC).", "VASP, BEEF-vdW single point with its error ensemble, 2 runs: 36 s (12 atoms, 6×6×6 k-mesh) and 2.8 min (8 atoms, 660 k-points, spin-polarised) on 16 vCPUs (AMD EPYC).", "VASP, BEEF-vdW single point with its error ensemble (29 atoms, 6×6×6 k-mesh, spin-polarised): 30 min on 32 vCPUs (AMD EPYC).", "Together these used 21 vCPU-hours."]}}